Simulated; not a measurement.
{"formula": "K2BaNb2O7", "space_group": "I4/mmm", "property": "electric field gradients and quadrupole couplings", "method": {"name": "r²SCAN", "program": "dft", "known_error": "In our tests on 74 crystals, 83 quadrupole couplings of various elements lay typically 10% from the measured ones, and within 25% four times in five, though small ones can be far off."}, "notes": ["The gradients are for atoms at rest. Vzz is the tensor's principal value of largest size. A coupling is the size of eQVzz/h, for the isotope's tabulated quadrupole moment Q (Stone, IAEA, INDC(NDS)-0833, 2021). A site's number counts its element's sites in the structure's order.", "The remaining notes are on the crystal's structure and ground state.", "The gap in r²SCAN is typically 20 to 30% too narrow, by our tests."], "caution": "Some of these results are doubtful; see the notes after them.", "values": {"sites": {"K": {"Vzz_1e21_V_per_m2": -0.35, "asymmetry": 0.0, "isotope": "39K", "quadrupole_coupling_size_MHz": 0.505, "highest_NQR_line_MHz": 0.253}, "Ba": {"Vzz_1e21_V_per_m2": 2.94, "asymmetry": 0.0, "isotope": "137Ba", "quadrupole_coupling_size_MHz": 16.8, "highest_NQR_line_MHz": 8.39}, "Nb": {"Vzz_1e21_V_per_m2": -6.26, "asymmetry": 0.0, "Vzz_axis": "along c (towards a neighbouring O)", "isotope": "93Nb", "quadrupole_coupling_size_MHz": 48.5, "highest_NQR_line_MHz": 8.08}, "O1": {"Vzz_1e21_V_per_m2": 1.74, "asymmetry": 0.0, "isotope": "17O", "quadrupole_coupling_size_MHz": 1.08, "highest_NQR_line_MHz": 0.324}, "O2": {"Vzz_1e21_V_per_m2": -2.81, "asymmetry": 0.0, "isotope": "17O", "quadrupole_coupling_size_MHz": 1.74, "highest_NQR_line_MHz": 0.522}, "O3": {"Vzz_1e21_V_per_m2": -2.6, "asymmetry": 0.82, "isotope": "17O", "quadrupole_coupling_size_MHz": 1.61, "highest_NQR_line_MHz": 0.438}}}, "structure": {"cell": {"a": 4.025, "c": 21.872}, "sites": [["K", "4e", 0, 0, 0.1919], ["Ba", "2a", 0, 0, 0], ["Nb", "4e", 0, 0, 0.4006], ["O", "2b", 0, 0, 0.5], ["O", "4e", 0, 0, 0.3168], ["O", "8g", 0, 0.5, 0.0922]], "relaxed_in": "r²SCAN", "starting_structure": "a calculated one, made by putting other elements into a structure from the Materials Project or the Crystallography Open Database and relaxing it with the learned potential PET-OMat"}, "ground_state": {"method": "r²SCAN", "program": "dft", "energy_above_hull_meV_per_atom": 0, "magnetic_order": "none"}, "notes_on_the_results": {"notes": ["By Löwdin's projections, Nb's d orbitals hold 3.09 electrons, and dxy + dx²−y² − (dxz + dyz)/2 − dz² is −0.14, with z along the axis of Vzz. These counts move charge from anions to cations, so they compare only between sites with like neighbours, and to about 0.03 electron. A positive imbalance makes Vzz more positive, but uneven p orbitals, which aren't counted, often outweigh it.", "Where the asymmetry is near 1, Vzz's sign and axis say little."]}, "run_times": {"this_property": ["r²SCAN single point with electric field gradients (12 atoms, 243 k-points): 14 s on 4 vCPUs (Intel Xeon).", "r²SCAN single point (12 atoms, 243 k-points): 7 s on 4 vCPUs (AMD EPYC).", "Together these used 84 vCPU-seconds."]}}